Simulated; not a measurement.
{"title": "First ligand exchange, on hydroxylated monoclinic HfO₂(-111), with 2.3 terminal OH and 2.3 bridging OH per nm²: VOCl₃ binds at O–H and loses Cl as HCl", "sort": "first ligand exchange", "process": "Steps of this sort occur in a precursor's half-cycle of atomic layer deposition. These molecules and this surface are one of many combinations that were calculated for comparison, and need not be a working process.", "equation": "O–H* + VOCl₃ → O–VOCl₂* + HCl", "notation": "A star marks what is bound to the surface.", "surface": "hydroxylated monoclinic HfO₂(-111), with 2.3 terminal OH and 2.3 bridging OH per nm²", "molecules": ["VOCl₃, trichlorooxovanadium", "HCl, hydrogen chloride"], "series": [{"series": "on several surfaces: VOCl₃ binds at X–H and loses Cl as HCl", "what_changes": "the surface", "here": "hydroxylated monoclinic HfO₂(-111), with 2.3 terminal OH and 2.3 bridging OH per nm²"}, {"series": "on hydroxylated monoclinic HfO₂(-111), with 2.3 terminal OH and 2.3 bridging OH per nm²: MOCl₃ binds at O–H and loses Cl as HCl", "what_changes": "the central atom M", "here": "V"}, {"series": "on hydroxylated monoclinic HfO₂(-111), with 2.3 terminal OH and 2.3 bridging OH per nm²: VOL₃ binds at O–H and loses L as HL", "what_changes": "the ligand L", "here": "Cl"}, {"series": "on hydroxylated monoclinic HfO₂(-111), with 2.3 terminal OH and 2.3 bridging OH per nm²: a precursor of V binds at O–H and loses Cl as HCl", "what_changes": "the rest of the precursor", "here": "VOCl₃"}], "method": {"slab": "The slab was cut from the bulk crystal, with 3 trilayers, of which the lowest is held. Water was split on it, at places that were sought with the learned potential PET-MAD and ranked in r²SCAN+rVV10. Its back has the same ending, which is held too. The cell has r²SCAN+rVV10's own lattice constants. A terminal OH can lean over to bridge two Hf at almost no change of energy, so an adsorbate can move it. On the like face of ZrO₂ every OH is bridging. For this record DFT relaxed all but the 45 held atoms of the slab's 126 (Hf₃₆H₁₂O₇₈), in a periodic cell of 11.87 by 12.09 Å at 114° (1.31 nm²) that is 27.5 Å high.", "dft": "Plane-wave PAW DFT in our DFT code, with a cutoff of 540 eV (around which the plane waves fade out), the Γ point alone, Gaussian smearing of 0.01 eV and a dipole correction. Each gas is one molecule in a box, at the same cutoff. Structures were converged on r²SCAN+rVV10's own forces, to 0.03 eV/Å unless a doubt says otherwise, by our optimiser, in which a learned potential only chooses the next point. Each energy is then a single point with a search for lower electronic states, magnetic ones included. The values in HSE06-D3(BJ), rev-vdW-DF2, RPBE and ωB97M-V are such single points on r²SCAN+rVV10's structures, and not those methods' own minima or saddles. RPBE has no dispersion term, so can put a state that dispersion binds, as it does a large adsorbed molecule, far too high.", "search": "Paths were searched with the potential PET-MAD (PET-MAD-S 1.6, learned from r²SCAN without spin), with D3(BJ) added. From 26 choices of reacting atoms it relaxed 224 poses with the bonds half made, tried to climb from 43 of them to saddles, and drove the bonds from 20 other starts, and found 11 paths, repeats included. The choices were of these sorts: at an OH bonded to one Hf, with that group's own hydrogen; at an OH bonded to two Hf, with that group's own hydrogen; at an OH bonded to two Hf, with the proton of a neighbour, an OH bonded to one Hf; at an OH bonded to one Hf, with the proton of a neighbour, an OH bonded to two Hf; at an O atom bonded to three Hf, with the proton of a neighbour, an OH bonded to two Hf; at an O atom bonded to three Hf, with the proton of a neighbour, an OH bonded to one Hf; at an OH bonded to one Hf, with that group's own hydrogen, from a start that also touches an O atom bonded to three Hf; at an OH bonded to two Hf, with that group's own hydrogen, from a start that also touches an OH bonded to one Hf; and 2 more. A second learned potential made 163 further searches for saddles and relaxed 200 poses of the adsorbed gas. 5 of the lowest paths were then tried in DFT. The record gives one that runs downhill from the gas if there is one, and otherwise the lowest, preferring those without side reactions. Each saddle has a negative curvature in DFT, and was followed down on both sides. A lower path, or another reaction altogether, may exist. Any barrier between the gas and the path's start wasn't searched for in DFT.", "zero_point_terms": "They are harmonic, from the vibrations of 12 atoms at and around the reacting bonds, with all the others held. Each is for r²SCAN+rVV10's own states, and needn't suit a method whose value is between others.", "warnings": "The optimiser's points go through the program's interface for dynamics, which can warn of a trajectory's energy whenever the search jumps to an unrelated structure. A real change of electronic state at a given structure shows against its single point, and is then listed as a doubt."}, "known_errors": ["This sort of step missed our check against measurements. Against 4 measured apparent activation energies, of silanes with silica's OH and of water with Al–CH₃, with zero-point terms added, r²SCAN+rVV10 was off by 0.27 eV on average (31% of their mean size), and too low in 2. On the same structures the error was 0.26 eV (30%) in HSE06-D3(BJ), 0.28 eV (33%) in rev-vdW-DF2, 0.48 eV (56%) in RPBE. Of 5 differences over 0.3 eV between those cases, r²SCAN+rVV10 had the right sign in 3, and was off by 0.45 eV (55%) on average. One reference was measured in supercritical CO₂, and one is our slope through two measured rates. No barrier of a metal precursor, or on a nitride, was checked. As a rough test of energies, one molecule's ligand exchanges in r²SCAN+rVV10 released this share of a whole cycle's measured heat, which includes the film's condensation: 72% for Al₂O₃.", "In 97 random steps of this kind, searched with one potential, a second search with twice the tries found a path more than 0.1 eV lower, or one with no barrier, in 16, where barriers averaged 0.9 eV. Three slower ones hadn't ended, and neither search can find a mechanism that wasn't among its routes.", "On our structures, mostly of non-metals, VASP's single points repeated 133 of r²SCAN+rVV10's barriers to 0.008 eV on average (1% of their mean size), and 159 reaction energies to 0.012 eV (1%). A finer k-mesh moved such values by under 0.01 eV on average (under 1%), and by 0.17 eV at most.", "Energies are electronic ones, extrapolated to no smearing, with no zero-point, thermal or entropy terms and no spin–orbit coupling. They hold for this slab and coverage, and the slab's size wasn't varied for this case."], "doubts": ["Some of these results are doubtful; see the notes after them."], "reacting_bonds": {"site_and_mechanism": "at an OH bonded to one Hf, with the proton of a neighbour, an OH bonded to two Hf", "bonds_to_form": ["H118–Cl129", "V127–O121"], "bonds_to_break": ["O115–H118"], "bonds_free_to_break_or_stay": ["V127–Cl129"]}, "outcome": "One saddle was found on the path. After that the atoms had to be dragged into the product's bonding, and fell out of it when they were let go, so the path's end is no minimum. The path's end lies 0.41 eV above the saddle, so the whole step needs more than its barrier. The path's largest rise is from intermediate 1 to the products apart.", "values": [{"quantity": "barrier, for a part of the step", "definition": "The energy of the saddle less that of the path's start.", "eV": {"r²SCAN+rVV10": 0.11, "HSE06-D3(BJ)": 0.1, "rev-vdW-DF2": 0.08, "RPBE": -0.07, "ωB97M-V": 0.12}, "agreement": "The slab's 4 methods with dispersion span 0.04 eV, or 36% of r²SCAN+rVV10's value. RPBE, without dispersion, has the opposite sign to r²SCAN+rVV10.", "zero_point_term_to_add_eV": {"r²SCAN+rVV10": -0.01}}, {"quantity": "saddle's energy from the gas, for a part of the step", "definition": "The energy of the saddle less that of the reactants apart. It's negative where the saddle lies below the gas's level.", "eV": {"r²SCAN+rVV10": -1.18, "HSE06-D3(BJ)": -1.37, "rev-vdW-DF2": -0.9, "RPBE": -0.04, "ωB97M-V": -1.23}, "agreement": "The slab's 4 methods with dispersion agree on the sign, and span 0.47 eV, or 40% of r²SCAN+rVV10's value. RPBE, without dispersion, has the same sign as r²SCAN+rVV10.", "zero_point_term_to_add_eV": {"r²SCAN+rVV10": 0.02}}, {"quantity": "largest rise", "definition": "Each method's own largest rise from one state to a later one, between the reactants and the products, among the states that it calculated. In r²SCAN+rVV10 it's from intermediate 1 to the products apart.", "eV": {"r²SCAN+rVV10": 0.62, "HSE06-D3(BJ)": 0.63, "rev-vdW-DF2": 0.57, "RPBE": 0.4, "ωB97M-V": 0.56}, "agreement": "The slab's 4 methods with dispersion span 0.07 eV, or 11% of r²SCAN+rVV10's value.", "zero_point_term_to_add_eV": {"r²SCAN+rVV10": -0.13}}, {"quantity": "adsorption energy", "definition": "The energy of intermediate 1 less that of the reactants apart. It's negative where the gas binds, before it reacts. Only places near the reacting sites were searched.", "eV": {"r²SCAN+rVV10": -1.7, "HSE06-D3(BJ)": -1.86, "rev-vdW-DF2": -1.33, "RPBE": -0.01, "ωB97M-V": -1.75}, "agreement": "The slab's 4 methods with dispersion agree on the sign, and span 0.53 eV, or 31% of r²SCAN+rVV10's value.", "zero_point_term_to_add_eV": {"r²SCAN+rVV10": 0.03}}, {"quantity": "reaction energy", "definition": "The energy of the products apart less that of the reactants apart. It's negative where the step releases energy. The surface after was relaxed from this path's end, and may not be in its lowest form.", "eV": {"r²SCAN+rVV10": -1.08, "HSE06-D3(BJ)": -1.23, "rev-vdW-DF2": -0.76, "RPBE": 0.36, "ωB97M-V": -1.19}, "agreement": "The slab's 4 methods with dispersion agree on the sign, and span 0.47 eV, or 44% of r²SCAN+rVV10's value. RPBE, without dispersion, has the opposite sign to r²SCAN+rVV10.", "zero_point_term_to_add_eV": {"r²SCAN+rVV10": -0.11}}, {"quantity": "reaction energy to the lowest product found", "definition": "The same equation's energy, to the lowest product of a separate search over sites and conformers, which a learned potential proposed and DFT relaxed. No path to that product was calculated. This case's series take this value. Its route or site, before it relaxed: at an O atom bonded to three Hf, with the proton of a neighbour, an OH bonded to one Hf. In it O109 is bonded to V127, Hf100, Hf97 and Hf107; O121 is bonded to V127 and Hf97; V127 is bonded to O128, O121, O109, Cl131 and Cl130.", "eV": {"r²SCAN+rVV10": -1.89, "HSE06-D3(BJ)": -2.0, "rev-vdW-DF2": -1.51, "RPBE": -0.5, "ωB97M-V": -1.83}, "agreement": "The slab's 4 methods with dispersion agree on the sign, and span 0.49 eV, or 26% of r²SCAN+rVV10's value. RPBE, without dispersion, has the same sign as r²SCAN+rVV10."}], "notes": ["Where two minima follow each other on the path, the saddle between them wasn't located. They can differ in conformation or in bonding.", "No rate is given, since the barrier or the vibrations that were calculated don't support one."], "states": {"about": "All of these are r²SCAN+rVV10's, unless a key names another method. An atom's number is its place in the cell, and a bonded neighbour is any atom within about 1.3 times the sum of the covalent radii, which at a saddle can be a mere contact. Energies count from the surface before the step, with any arriving gas far away. An imaginary wavenumber is from DFT's curvature along a direction that the optimiser's model gave, so its size is a lower limit. Stiff vibrations are the harmonic ones above 1300 cm⁻¹, of the atoms around the reacting bonds alone. A slab's gap and edges are those of the whole thin slab at its k-points, surface states and underside included, so they aren't the material's own. Where a molecule has no bound empty level, its LUMO is a state of its box. The dipole is the whole cell's, and is positive where its positive end is on top.", "in_order": [{"state": "the surface before the step", "is": "a minimum", "lengths_Å": {"O115–H118": 0.99}, "stiff_vibrations_per_cm": [3170, 3842], "bonded_neighbours_Å": {"O115": "H118 0.99, Hf108 2.12, Hf92 2.17", "H118": "O115 0.99", "O121": "H124 0.96, Hf97 2.03"}, "bader_charges_e": {"O115": -1.32, "H118": 0.63, "O121": -1.25}, "gap_eV": {"r²SCAN+rVV10": 4.86, "HSE06-D3(BJ)": 5.98}, "band_edges_from_the_vacuum_eV": {"r²SCAN+rVV10": {"highest_filled": -7.01, "lowest_empty": -2.15}, "HSE06-D3(BJ)": {"highest_filled": -7.74, "lowest_empty": -1.76}}, "dipole_e_Å": 0.01}, {"state": "the arriving gas", "is": "a molecule of VOCl₃", "lengths_Å": {"V127–Cl129": 2.14}, "bonded_neighbours_Å": {"V127": "O128 1.56, Cl131 2.14, Cl129 2.14, Cl130 2.14", "Cl129": "V127 2.14"}, "bader_charges_e": {"V127": 2.02, "Cl129": -0.45}, "homo_lumo_gap_eV": {"r²SCAN+rVV10": 3.47, "HSE06-D3(BJ)": 4.54}}, {"state": "the path's start", "is": "a minimum", "energy_eV": -1.29, "lengths_Å": {"H118–Cl129": 4.4, "V127–O121": 1.98, "O115–H118": 0.97, "V127–Cl129": 2.24}, "stiff_vibrations_per_cm": [3578, 3726], "bonded_neighbours_Å": {"O115": "H118 0.97, Hf108 2.15, Hf92 2.18", "H118": "O115 0.97", "O121": "H124 0.97, V127 1.98, Hf97 2.20", "V127": "O128 1.56, O121 1.98, Cl130 2.17, Cl129 2.24, Cl131 2.36", "Cl129": "V127 2.24"}, "bader_charges_e": {"O115": -1.29, "H118": 0.6, "O121": -1.26, "V127": 2.1, "Cl129": -0.53, "sum over the atoms from the gas": -0.16}, "gap_eV": {"r²SCAN+rVV10": 1.89, "HSE06-D3(BJ)": 3.15}, "dipole_e_Å": -0.47, "other_bonds_since_the_reactants": "Hf101–Cl131 formed"}, {"state": "the saddle", "is": "a saddle", "energy_eV": -1.18, "lengths_Å": {"H118–Cl129": 3.27, "V127–O121": 1.98, "O115–H118": 0.97, "V127–Cl129": 2.23}, "angles_deg": {"O115–H118–Cl129": 162, "V127–Cl129–H118": 75, "Cl129–V127–O121": 83}, "imaginary_wavenumber_per_cm": 24, "stiff_vibrations_per_cm": [3566, 3761], "bonded_neighbours_Å": {"O115": "H118 0.97, Hf108 2.15, Hf92 2.18", "H118": "O115 0.97", "O121": "H124 0.98, V127 1.98, Hf97 2.17", "V127": "O128 1.55, O121 1.98, Cl130 2.18, Cl129 2.23, Cl131 2.35", "Cl129": "V127 2.23"}, "bader_charges_e": {"O115": -1.29, "H118": 0.6, "O121": -1.26, "V127": 2.1, "Cl129": -0.52}, "gap_eV": {"r²SCAN+rVV10": 1.93, "HSE06-D3(BJ)": 3.17}, "dipole_e_Å": -0.56, "other_bonds_since_the_reactants": "Hf101–Cl131 formed"}, {"state": "intermediate 1", "is": "a minimum", "energy_eV": -1.7, "lengths_Å": {"H118–Cl129": 2.1, "V127–O121": 1.9, "O115–H118": 0.97, "V127–Cl129": 2.29}, "stiff_vibrations_per_cm": [3590, 3656], "bonded_neighbours_Å": {"O115": "H118 0.97, Hf92 2.07, Hf108 2.14", "H118": "O115 0.97", "O121": "H124 0.97, V127 1.90, Hf97 2.26", "V127": "O128 1.55, O121 1.90, Cl130 2.27, Cl129 2.29, Cl131 2.32", "Cl129": "V127 2.29"}, "bader_charges_e": {"O115": -1.32, "H118": 0.62, "O121": -1.21, "V127": 2.12, "Cl129": -0.55}, "gap_eV": {"r²SCAN+rVV10": 1.43, "HSE06-D3(BJ)": 2.65}, "dipole_e_Å": -0.29, "other_bonds_since_the_reactants": "Hf101–Cl131 and Hf108–Cl130 formed"}, {"state": "the path's end", "is": "no minimum, but the point to which the atoms were dragged", "energy_eV": -0.77, "lengths_Å": {"H118–Cl129": 1.48, "V127–O121": 1.86, "O115–H118": 1.34, "V127–Cl129": 2.49}, "other_bonds_since_the_reactants": "Hf101–Cl131 and Hf108–Cl130 formed"}, {"state": "the surface after the step", "is": "a minimum", "lengths_Å": {"V127–O121": 1.88}, "stiff_vibrations_per_cm": [3804], "bonded_neighbours_Å": {"O115": "V127 1.78, Hf92 2.20, Hf108 2.31", "O121": "H124 0.96, V127 1.88, Hf97 2.15", "V127": "O128 1.56, O115 1.78, O121 1.88, Cl130 2.37, Cl131 2.46"}, "bader_charges_e": {"O115": -1.15, "O121": -1.2, "V127": 2.18}, "gap_eV": {"r²SCAN+rVV10": 2.3, "HSE06-D3(BJ)": 3.5}, "band_edges_from_the_vacuum_eV": {"r²SCAN+rVV10": {"highest_filled": -7.42, "lowest_empty": -5.11}, "HSE06-D3(BJ)": {"highest_filled": -8.06, "lowest_empty": -4.56}}, "dipole_e_Å": -0.41, "other_bonds_since_the_reactants": "Hf101–Cl131, Hf108–Cl130 and O115–V127 formed"}, {"state": "the leaving gas", "is": "a molecule of HCl", "lengths_Å": {"H118–Cl129": 1.28}, "stiff_vibrations_per_cm": [2972], "bonded_neighbours_Å": {"H118": "Cl129 1.28", "Cl129": "H118 1.28"}, "bader_charges_e": {"H118": 0.29, "Cl129": -0.29}, "homo_lumo_gap_eV": {"r²SCAN+rVV10": 7.77, "HSE06-D3(BJ)": 8.29}}]}, "structures": {"about": "Positions in Å of the reacting groups and the atoms that hold them, with the vacuum along +z. The slab is periodic in its plane, so two bonded atoms may be printed a cell apart. The minima and saddles are r²SCAN+rVV10's.", "the path's start": "Hf92 7.74 5.35 14.50; Hf97 8.25 9.32 14.70; Hf101 5.15 10.57 14.92; Hf108 4.99 7.14 15.04; O115 6.67 6.35 16.12; H118 7.16 7.00 16.64; O121 8.13 9.06 16.88; H124 9.06 8.78 17.01; V127 7.90 10.35 18.36; O128 8.33 11.74 17.83; Cl129 9.85 9.51 19.05; Cl130 7.12 10.62 20.37; Cl131 5.66 10.28 17.59", "the saddle": "Hf92 7.74 5.35 14.50; Hf97 8.24 9.33 14.70; Hf101 5.15 10.57 14.91; Hf108 4.99 7.15 15.04; O115 6.67 6.33 16.12; H118 7.19 6.90 16.70; O121 8.15 9.18 16.86; H124 9.08 8.91 16.99; V127 7.60 9.69 18.69; O128 8.45 10.96 18.96; Cl129 8.91 7.98 19.27; Cl130 6.32 9.46 20.44; Cl131 5.70 10.50 17.57", "the surface after the step": "Hf92 7.74 5.37 14.53; Hf97 8.29 9.32 14.68; Hf101 5.16 10.58 14.95; Hf108 4.89 7.14 15.06; O115 6.80 6.48 16.18; O121 8.22 8.82 16.77; H124 9.05 8.74 17.25; V127 6.72 7.83 17.34; O128 7.30 7.35 18.71; Cl130 4.46 7.19 17.64; Cl131 5.77 10.08 17.63"}, "notes_on_the_results": {"doubts": ["Off the path, the search met a minimum at -2.17 eV in r²SCAN+rVV10, in which bonds have already changed (Hf107–Cl130 and O116–V127 formed, and V127–Cl130 parted). So there may be an easier way, and no value counts from it.", "At the saddle none of the step's own bonds is clearly forming or breaking: each is either well beyond a bond's length or little changed by the unstable mode, in which Cl129 moves most. So it's either a very loose saddle or that of another motion on the way, such as a group's turning. Values that rest on it are this path's, and a better path may lie lower.", "This path's product lies 0.8 eV above the lowest that was found in r²SCAN+rVV10, so the rise to it is this path's alone, and the step's may be far lower."]}, "run_times": ["search for the step's paths with the learned potential PET-MAD and D3(BJ) (131 atoms): 10,591 s on 16 vCPUs (AMD EPYC).", "first guesses at the step's saddles with the learned potential PET-MAD and D3(BJ) (131 atoms): 308 s on 16 vCPUs (Intel Xeon).", "searches for saddles and their ends with a learned potential, and not DFT, 3 runs (131 atoms): 19 to 602 s each on one shared H100.", "turning groups about their bonds, with no energies: 2 s on 4 vCPUs (Intel Xeon).", "relaxations with a learned potential, and not DFT, 2 runs (129 to 131 atoms): 43 s each on one shared H100.", "checks of the proposed structures with the learned potential PET-MAD and D3(BJ), 2 runs (131 atoms): 31 to 638 s each on 8 vCPUs (AMD EPYC, Intel Xeon).", "r²SCAN+rVV10 relaxation in our DFT code, with the learned potential PET-MAD choosing the steps, 9 runs (126 to 131 atoms): 44 to 392 s each on 16 vCPUs (AMD EPYC, Intel Xeon).", "r²SCAN+rVV10 single point in our DFT code, with a search for lower electronic states, 13 runs (126 to 131 atoms): 99 to 627 s each on 16 vCPUs (AMD EPYC, AMD EPYC 9755, Intel Xeon, Intel Xeon 6975P-C).", "r²SCAN+rVV10 relaxation of a molecule in our DFT code, with the learned potential PET-MAD choosing the steps, 2 runs (2 to 5 atoms): 21 to 33 s each on 8 vCPUs (AMD EPYC, Intel Xeon).", "r²SCAN+rVV10 single point of a molecule in our DFT code, with a search for lower electronic states, 2 runs (2 to 5 atoms): 17 to 38 s each on 8 vCPUs (AMD EPYC, AMD EPYC 9755).", "r²SCAN+rVV10 search for saddles and their ends in our DFT code, with the learned potential PET-MAD choosing the steps (131 atoms): 9,968 s on 16 vCPUs (Intel Xeon).", "search for the lowest product with the learned potential PET-MAD and D3(BJ) (131 atoms): 570 s on 16 vCPUs (AMD EPYC).", "rev-vdW-DF2 single point in our DFT code, with a search for lower electronic states, 4 runs (126 to 131 atoms): 54 to 107 s each on 16 vCPUs (AMD EPYC, Intel Xeon).", "RPBE single point in our DFT code, with a search for lower electronic states, 4 runs (126 to 131 atoms): 47 to 102 s each on 16 vCPUs (AMD EPYC, Intel Xeon).", "HSE06-D3(BJ) single point in our DFT code, with a search for lower electronic states, 3 runs (129 to 131 atoms): 25 to 38 s each on one H100.", "ωB97M-V single point in our DFT code, with a search for lower electronic states, 3 runs (129 to 131 atoms): 60 to 71 s each on one H100.", "rev-vdW-DF2 single point of a molecule in our DFT code, with a search for lower electronic states, 2 runs (2 to 5 atoms): 12 to 19 s each on 8 vCPUs (AMD EPYC).", "RPBE single point of a molecule in our DFT code, with a search for lower electronic states, 2 runs (2 to 5 atoms): 6 to 12 s each on 8 vCPUs (AMD EPYC).", "HSE06-D3(BJ) single point of a molecule in our DFT code, with a search for lower electronic states, 2 runs (2 to 5 atoms): 10 to 84 s each on 8 vCPUs (AMD EPYC, Intel Xeon).", "ωB97M-V single point of a molecule in our DFT code, with a search for lower electronic states, 2 runs (2 to 5 atoms): 28 to 109 s each on 8 vCPUs (AMD EPYC).", "HSE06-D3(BJ) single point in our DFT code, with a search for lower electronic states (126 atoms): 24 s on one H200.", "ωB97M-V single point in our DFT code, with a search for lower electronic states (126 atoms): 51 s on one H200.", "rev-vdW-DF2 single points on 3 structures in our DFT code, with a search for lower electronic states (131 atoms): 599 s on 16 vCPUs (Intel Xeon).", "RPBE single points on 3 structures in our DFT code, with a search for lower electronic states (131 atoms): 295 s on 16 vCPUs (Intel Xeon).", "HSE06-D3(BJ) single points on 3 structures in our DFT code, with a search for lower electronic states (131 atoms): 81 s on one H100.", "ωB97M-V single points on 3 structures in our DFT code, with a search for lower electronic states (131 atoms): 237 s on one H100.", "r²SCAN+rVV10 force constants by finite differences in our DFT code, 6 runs (126 to 131 atoms): 693 to 1,762 s each on 16 vCPUs (AMD EPYC, Intel Xeon).", "r²SCAN+rVV10 force constants by finite differences in our DFT code, 2 runs (2 to 5 atoms): 22 to 197 s each on 8 vCPUs (AMD EPYC, Intel Xeon)."]}